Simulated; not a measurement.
{"formula": "SrS2O6", "space_group": "R3", "property": "infrared spectrum", "method": {"name": "r²SCAN+rVV10, from the harmonic vibrations at Γ and the Born charges, with the response to a field in r²SCAN", "program": "dft", "known_error": "In our tests of r²SCAN on 200 measured infrared and Raman lines of 41 crystals, half of the frequencies were within 1.6% and nine in ten within 7%, soft ones worst, but no intensity was compared with a measurement."}, "notes": ["By symmetry, the optical modes are 8A + 8E, seen in both Raman and infrared spectra.", "Only a few kinds of bond are examined in naming a mode's motion, so it may also stretch others.", "The lines are at their harmonic, transverse frequencies. Stability away from Γ wasn't calculated. Intensities are areas, averaged over directions and for a mole of the formula as it's written. A relative one has the largest as 100. Brackets give the direction of the field that is absorbed. Only the main shares of the kinetic energy are given.", "The remaining notes are on the crystal's structure and ground state.", "The gap in r²SCAN+rVV10 is typically 20 to 30% too narrow, by our tests."], "values": {"infrared_active_lines": 16, "strongest_line_cm-1": 1229, "its_intensity_km_per_mol": 2439, "total_intensity_km_per_mol": 3780, "highest_polar_longitudinal_frequency_cm-1": 1300, "lines": [{"frequency_cm-1": 81, "symmetry": "A (∥ c)", "relative_intensity": 0, "raman_active": true, "kinetic_energy": "O 80%, Sr 16%", "motion": "turns SO₃ groups"}, {"frequency_cm-1": 95, "symmetry": "A (∥ c)", "relative_intensity": 0, "raman_active": true, "kinetic_energy": "O 99%", "motion": "turns SO₃ groups"}, {"frequency_cm-1": 139, "symmetry": "E (⊥ c)", "relative_intensity": 0, "raman_active": true, "kinetic_energy": "O 75%, S 19%", "motion": "shifts SO₃ groups"}, {"frequency_cm-1": 161, "symmetry": "A (∥ c)", "relative_intensity": 0, "raman_active": true, "kinetic_energy": "Sr 47%, O 36%, S 17%"}, {"frequency_cm-1": 175, "symmetry": "E (⊥ c)", "relative_intensity": 7, "raman_active": true, "kinetic_energy": "Sr 54%, O 31%"}, {"frequency_cm-1": 250, "symmetry": "E (⊥ c)", "relative_intensity": 5, "raman_active": true, "kinetic_energy": "O 95%", "motion": "turns SO₃ groups"}, {"frequency_cm-1": 314, "symmetry": "A (∥ c)", "relative_intensity": 0, "raman_active": true, "kinetic_energy": "O 74%, S 26%", "motion": "shifts SO₃ groups"}, {"frequency_cm-1": 326, "symmetry": "E (⊥ c)", "relative_intensity": 1, "raman_active": true, "kinetic_energy": "O 88%", "motion": "turns SO₃ groups"}, {"frequency_cm-1": 502, "symmetry": "E (⊥ c)", "relative_intensity": 2, "raman_active": true, "kinetic_energy": "O 84%, S 15%", "motion": "bends SO₃ groups"}, {"frequency_cm-1": 535, "symmetry": "E (⊥ c)", "relative_intensity": 0, "raman_active": true, "kinetic_energy": "O 76%, S 24%", "motion": "bends SO₃ groups"}, {"frequency_cm-1": 571, "symmetry": "A (∥ c)", "relative_intensity": 23, "raman_active": true, "kinetic_energy": "O 51%, S 48%", "motion": "bends SO₃ groups"}, {"frequency_cm-1": 702, "symmetry": "A (∥ c)", "relative_intensity": 0, "raman_active": true, "kinetic_energy": "S 53%, O 47%", "motion": "bends SO₃ groups"}, {"frequency_cm-1": 985, "symmetry": "A (∥ c)", "relative_intensity": 9, "raman_active": true, "kinetic_energy": "O 95%", "motion": "stretches S–O symmetrically"}, {"frequency_cm-1": 1093, "symmetry": "A (∥ c)", "relative_intensity": 0, "raman_active": true, "kinetic_energy": "O 80%, S 20%", "motion": "stretches S–O symmetrically"}, {"frequency_cm-1": 1217, "symmetry": "E (⊥ c)", "relative_intensity": 4, "raman_active": true, "kinetic_energy": "O 55%, S 45%", "motion": "stretches S–O antisymmetrically"}, {"frequency_cm-1": 1229, "symmetry": "E (⊥ c)", "relative_intensity": 100, "raman_active": true, "kinetic_energy": "O 56%, S 44%", "motion": "stretches S–O antisymmetrically"}]}, "structure": {"cell": {"a": 5.883, "c": 16.484}, "sites": [["Sr", "3a", 0, 0, 0], ["S", "3a", 0, 0, 0.2676], ["S", "3a", 0, 0, 0.3981], ["O", "9b", 0.1297, 0.4009, 0.0859], ["O", "9b", 0.1393, 0.7419, 0.9128]], "relaxed_in": "r²SCAN+rVV10", "starting_structure": "a calculated one from the Alexandria database"}, "ground_state": {"method": "r²SCAN+rVV10", "program": "dft", "energy_above_hull_meV_per_atom": 138, "magnetic_order": "none"}, "notes_on_the_results": {"notes": ["The Born charges, as means over directions and each element's atoms, are 2.38 for Sr, 2.68 for S and −1.29 for O. A line's dipole needn't follow from the mean Born charges, since their principal values run from 1.76 to 2.68 for Sr and from −2.16 to −0.70 for O."]}, "run_times": {"this_property": ["r²SCAN+rVV10 finite-difference Γ-point phonons with their ground state (9 atoms, 4×4×4 k-mesh): 30 s on 16 vCPUs (Intel Xeon).", "r²SCAN DFPT permittivity and Born charges with their ground state (9 atoms, 4×4×4 k-mesh, further k-points of its own for the field's response): 9 s on 16 vCPUs (Intel Xeon).", "Together these used 10 vCPU-minutes."]}}